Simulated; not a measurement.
{"formula": "LaSbS3", "space_group": "Pnma", "property": "Mössbauer parameters", "of": {"nucleus": "121Sb"}, "method": {"name": "r²SCAN", "program": "dft", "known_error": "In our tests its isomer shifts missed 16 measured ones by 0.5 mm/s on average, and its quadrupole couplings missed 83 measured ones of various elements, three of them Sb's, by 10% in the median."}, "notes": ["The parameters are for atoms at rest. Velocities are for the γ ray of 37.13 keV. The coupling is eQVzz, for the ground level's tabulated quadrupole moment Q of −543 mb (Stone, IAEA, INDC(NDS)-0833, 2021).", "The isomer shift is against InSb, from the density at the nucleus by a straight line that is fitted to the measured shifts of 16 sites. In our tests that line put InSb itself at +0.47 mm/s, and not at zero. How well it ranks similar crystals hasn't been tested.", "Spin–orbit coupling is left out, which can move the gradients at and beside Sb. In our tests it moved some heavy elements' by next to nothing, and Bi's in Bi₂Se₃ by over half.", "The remaining notes are on the crystal's structure and ground state.", "The gap in r²SCAN is typically 20 to 30% too narrow, by our tests."], "values": {"sites": {"Sb": {"isomer_shift_mm_per_s": -6.21, "quadrupole_coupling_mm_per_s": 10.85, "Vzz_1e21_V_per_m2": -24.7, "asymmetry": 0.11, "Vzz_axis": "towards a neighbouring S"}}}, "structure": {"cell": {"a": 7.821, "b": 4.18, "c": 14.53}, "sites": [["La", "4c", 0.0806, 0.25, 0.1468], ["Sb", "4c", 0.3846, 0.25, 0.9238], ["S", "4c", 0.1812, 0.25, 0.7982], ["S", "4c", 0.3257, 0.25, 0.512], ["S", "4c", 0.4689, 0.25, 0.1563]], "relaxed_in": "r²SCAN", "starting_structure": "a calculated one from the Alexandria database"}, "ground_state": {"method": "r²SCAN", "program": "dft", "energy_above_hull_meV_per_atom": 41, "magnetic_order": "none"}, "notes_on_the_results": {"notes": ["By Löwdin's projections, Sb's valence shell holds 1.85 s and 2.37 p electrons, of which the p orbital along the axis of Vzz holds 0.87 electrons, and the two across it 0.75 each on average. These counts move charge from anions to cations, so they compare only between sites with like neighbours, and to about 0.03 electron. In our tests an imbalance of under 0.2 electron followed the gradient poorly. In a few test crystals an s electron was worth about −19 mm/s of shift, and a p electron +1."]}, "run_times": {"this_property": ["r²SCAN single point with electric field gradients (20 atoms, 84 k-points): 36 s on 4 vCPUs (AMD EPYC).", "r²SCAN single point (20 atoms, 84 k-points): 37 s on 4 vCPUs (AMD EPYC).", "Together these used 4.9 vCPU-minutes."]}}